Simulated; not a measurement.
{"title": "Selective deposition: binding and first reactions of EtOH [ethanol] on β-Si₃N₄(0001) with 6.0 OH and 6.0 NH per nm²", "notation": "A star marks what is bound to the surface.", "series": [{"series": "Selective deposition: EtOH [ethanol] on each surface", "what_changes": "the surface"}, {"series": "Selective deposition: each inhibitor on β-Si₃N₄(0001) with 6.0 OH and 6.0 NH per nm²", "what_changes": "the inhibitor"}], "method": {"slab": "The slab was cut from the bulk crystal, with five atomic planes. Its lowest layers are held at the bulk's places, and their cut bonds are capped with H. Its top was annealed with the learned potential PET-MAD-S 1.6, and r²SCAN+rVV10 then chose among several forms. For this record DFT relaxed all but the 60 held atoms of the slab's 150 (Si₄₅N₆₀H₃₆O₉), in a periodic cell of 13.16 by 13.16 Å at 120° (1.50 nm²) that is 27.5 Å high.", "dft": "Plane-wave PAW DFT, with a cutoff of 540 eV (around which the plane waves fade out), the Γ point alone, Gaussian smearing of 0.01 eV and a dipole correction. Each gas is one molecule in a box, at the same cutoff. Structures were converged on r²SCAN+rVV10's own forces, to 0.03 eV/Å unless a doubt says otherwise, by our optimiser, in which a learned potential only chooses the next point. Each energy is then a single point with a search for lower electronic states, magnetic ones included. The values in HSE06-D3(BJ), optB88-vdW, rev-vdW-DF2 and ωB97M-V are such single points on r²SCAN+rVV10's structures, and not those methods' own minima or saddles.", "search_for_poses": "Poses of the whole molecule were proposed by the learned potential PET-MAD-S 1.6.0 and another learned potential, from 240 starts and by brief heating. DFT relaxed 7 of the lowest. The bound state is the lowest that stayed whole, of those and of the reactions' own starts, and a lower one may exist.", "search_for_reactions": "The sorts of reaction were chosen by rule, from the molecule's groups and the face's sites. Each was searched with the potential PET-MAD (PET-MAD-S 1.6, learned from r²SCAN without spin), with D3(BJ) added, from many docked starts at a few sites of each kind and from the lowest poses, by climbing from half-made bonds and by driving them. A second search with a learned potential proposed further paths. DFT followed the likeliest paths of the likeliest sorts, going by their tops and by how firmly their products are held. A product is its own path's, and a lower one may lie at another site. A saddle has a negative curvature in DFT, and was followed down on both sides. No barrier was searched for between the gas, the bound state and a path's own start. A lower path, or another reaction altogether, may exist.", "warnings": "The optimiser's points go through the program's interface for dynamics, which can warn of a trajectory's energy whenever the search jumps to an unrelated structure. A real change of electronic state at a given structure shows against its single point, and is then listed as a doubt.", "states": "All of these are r²SCAN+rVV10's, unless a key names another method. An atom's number is its place in the cell, and a bonded neighbour is any atom within about 1.3 times the sum of the covalent radii, which at a saddle can be a mere contact. Energies count from the surface before the step, with any arriving gas far away. An imaginary wavenumber is from DFT's curvature along a direction that the optimiser's model gave, so its size is a lower limit. A slab's gap and edges are those of the whole thin slab at its k-points, surface states and underside included, so they aren't the material's own. Where a molecule has no bound empty level, its LUMO is a state of its box. The dipole is the whole cell's, and is positive where its positive end is on top. Lists of vibrations hold the other atoms still, and so can give a smaller imaginary one. Positions are those of the molecule and the atoms that hold it, with the vacuum along +z."}, "known_errors": ["This method's transition states missed our check against measurements: r²SCAN+rVV10 put 18 of 19, mostly of small molecules on silicon and metals, lower against the gas than experiments do, and was off by 0.38 eV on average (76% of their mean size, or 3.7 decades in a rate at 250 °C), and rev-vdW-DF2 by 0.30 eV (59%). A second check judged r²SCAN+rVV10's mean errors by pass marks that we fixed beforehand. Its measurements are mostly of small molecules, and its desorptions mostly of weakly bound ones, near 200 K. The 55 free-energy barriers to desorption from metals were 22% off, mostly too high, which passes, but is no better than guessing one value for all (rev-vdW-DF2 was 30% off, mostly too low, and misses). Without Au and Ag r²SCAN+rVV10's error is 32%, which would miss. The 31 on bare oxides and graphite were 18% off, which passes (rev-vdW-DF2 was 29% off, and misses). The 20 prefactors of desorption were 1.5 decades off, mostly too high, which only just passes, but is no better than guessing one value for all. The 16 free-energy barriers to a first reaction on metals were 26% off, mostly too low, which misses (rev-vdW-DF2 was 26% off, mostly too low, and misses). The 14 free-energy barriers to a layer's decomposition on metals were 51% off, mostly too high, which misses, and is no better than guessing one value for all (rev-vdW-DF2 was 50% off, and misses). The worst was four times too high, in a perfect layer that left its fragments no free site, and 3 more layers gave no value. The 10 chances that a precursor reacts at a collision were 4.2 decades off, too high in 8, which misses, and is no better than guessing one value for all (rev-vdW-DF2 was 4.0 decades off, too high in 8, and misses). About half of those references are our estimates from the dose that saturates a face, whereas the calculation is for its best site. The 12 chances that H₂ or CH₄ reacts at a collision with a metal were 1.6 decades off, too high in 12, which passes (rev-vdW-DF2 was 1.0 decades off, too high in 10, and passes). The 43 full layers' densities were 27% off, which misses. On metals the outcome was right for 42 of 43 molecules that react on heating, and 18 of 27 that leave whole, which misses. Another 5 of its slowest cases hadn't ended. No rate was checked for a precursor of Mo, Ru or Hf, on a native oxide, or for any precursor on a layer.", "In r²SCAN+rVV10, 39 bound states moved by 0.02 eV on average (1% of the binding), and by 0.2 eV at most. The tops of 34 fastest reactions moved by 0.11 eV (11% of the barrier): four were lower by 0.1 to 0.5 eV, and three were higher, the worst by 0.8 and 1.2 eV. Once a slower reaction's top fell by 0.5 eV, which made it the fastest. Both searches share their potentials and their rules for sites, so they can miss the same path.", "Outside the rates, energies are electronic ones, extrapolated to no smearing, with no zero-point, thermal or entropy terms and no spin–orbit coupling. They hold for this slab and coverage, and the slab's size wasn't varied for this case.", "The face is one ideal slab, without steps, defects or impurities other than any that its description names, and it carries one such molecule in each cell.", "These are calculated steps on ideal slabs, and no forecast of whether or where a film grows, even where the methods agree. A rule that we built on such steps called 22 of 50 published cases of selective deposition rightly (44%), where always saying “no selectivity” gets 25.", "The hydroxylated Si₃N₄ slab isn't in its lowest form. The values here count from the slab as it was prepared, unless they say otherwise."], "binding": {"value": {"quantity": "adsorption energy, which is negative where it binds. With its sign turned it's the barrier to desorption, if none lies in the way of adsorption", "eV": {"r²SCAN+rVV10": -0.79, "HSE06-D3(BJ)": -0.74, "optB88-vdW": -0.83, "rev-vdW-DF2": -0.73, "ωB97M-V": -0.76}, "agreement": "The slab's 5 methods with dispersion agree on the sign, and span 0.10 eV, or 13% of r²SCAN+rVV10's value."}, "relaxed_poses_above_the_lowest_in_r²SCAN+rVV10_eV": "0.00, 0.00, 0.01, 0.01, 0.07, 0.13, 0.15. These are the relaxations' own energies, before any search for a lower magnetic state.", "held_by": "2 hydrogen bonds between its O and the face's H and 1 hydrogen bond between its H and the face's O", "shortest_distances_Å": {"its O to the face's H": 1.71, "its H to the face's O": 1.89}, "states": {"the surface alone": {"bonded_neighbours_Å": {"H143": "O140 0.97", "H150": "O147 0.97"}, "bader_charges_e": {"H143": 0.61, "H150": 0.61}, "gap_eV": {"r²SCAN+rVV10": 4.69, "HSE06-D3(BJ)": 5.07}, "band_edges_from_the_vacuum_eV": {"r²SCAN+rVV10": {"highest_filled": -6.61, "lowest_empty": -1.92}, "HSE06-D3(BJ)": {"highest_filled": -7.25, "lowest_empty": -2.17}}, "dipole_e_Å": -1.2}, "the free molecule": {"bonded_neighbours_Å": {"O153": "H159 0.96, C152 1.43"}, "bader_charges_e": {"O153": -1.11}, "homo_lumo_gap_eV": {"r²SCAN+rVV10": 6.35, "HSE06-D3(BJ)": 6.97}}, "the bound molecule": {"bonded_neighbours_Å": {"H143": "O140 0.98", "H150": "O147 0.98", "O153": "H159 0.98, C152 1.45"}, "bader_charges_e": {"H143": 0.64, "H150": 0.64, "O153": -1.17, "sum over the atoms from the gas": 0.04}, "gap_eV": {"r²SCAN+rVV10": 4.68, "HSE06-D3(BJ)": 5.07}, "dipole_e_Å": -0.61}}, "vibrations": {"method": "r²SCAN+rVV10, harmonic, with imaginary wavenumbers written as negative", "moving_atoms": "C2H9O2", "zero_point_energy_less_the_reactants_eV": 0.06, "wavenumbers_per_cm": [3553, 3425, 3256, 3206, 3116, 3109, 3052, 3029, 3010, 1518, 1495, 1486, 1441, 1397, 1305, 1300, 1180, 1155, 1095, 1066, 1051, 1016, 908, 884, 818, 797, 695, 656, 593, 444, 295, 281, 264, 179, 139, 97, 54, 45, 41]}, "positions_Å": "O140 -2.31 1.12 14.32; H143 -1.47 0.86 14.76; O147 0.22 -2.45 14.36; H150 -0.04 -1.58 14.70; C151 -1.59 -1.01 17.11; C152 -0.41 -0.08 16.97; O153 -0.15 0.10 15.56; H154 -1.36 -1.99 16.67; H155 -2.47 -0.60 16.61; H156 -1.82 -1.16 18.16; H157 -0.61 0.89 17.42; H158 0.49 -0.50 17.44; H159 0.63 0.66 15.41"}, "reactions": [{"sort": "condensation of its O–H with the face's O–H group", "equation": "OH* + EtOH → OEt* + H₂O", "reacting_bonds": {"where_the_path's_search_began": "in place of an OH bonded to one Si, with the molecule's hydrogen going straight to the OH", "bonds_to_form": ["H159–O133", "Si85–O153"], "bonds_to_break": ["O153–H159", "Si85–O133"]}, "outcome": "One saddle was found on the path.", "values": [{"quantity": "barrier, from the bound molecule to the highest saddle", "eV": {"r²SCAN+rVV10": 2.2, "HSE06-D3(BJ)": 2.24, "optB88-vdW": 2.17, "rev-vdW-DF2": 2.1, "ωB97M-V": 2.29}, "agreement": "The slab's 5 methods with dispersion span 0.19 eV, or 9% of r²SCAN+rVV10's value."}, {"quantity": "energy of the highest saddle, from the reactants apart", "eV": {"r²SCAN+rVV10": 1.41, "HSE06-D3(BJ)": 1.5, "optB88-vdW": 1.34, "rev-vdW-DF2": 1.37, "ωB97M-V": 1.53}, "agreement": "The slab's 5 methods with dispersion agree on the sign, and span 0.19 eV, or 13% of r²SCAN+rVV10's value."}, {"quantity": "reaction energy with all the products on the surface, from the reactants apart", "eV": {"r²SCAN+rVV10": -0.63, "HSE06-D3(BJ)": -0.57, "optB88-vdW": -0.67, "rev-vdW-DF2": -0.54, "ωB97M-V": -0.66}, "agreement": "The slab's 5 methods with dispersion agree on the sign, and span 0.13 eV, or 21% of r²SCAN+rVV10's value."}, {"quantity": "reaction energy with the by-product in the gas, from the reactants apart", "eV": {"r²SCAN+rVV10": -0.08, "HSE06-D3(BJ)": -0.11, "optB88-vdW": -0.16, "rev-vdW-DF2": -0.08, "ωB97M-V": -0.15}, "agreement": "The slab's 5 methods with dispersion agree on the sign, and span 0.08 eV, about a value near zero."}, {"quantity": "desorption energy of the by-product, which includes the surface's relaxation afterwards, with no barrier searched for", "eV": {"r²SCAN+rVV10": 0.55, "HSE06-D3(BJ)": 0.46, "optB88-vdW": 0.51, "rev-vdW-DF2": 0.45, "ωB97M-V": 0.52}, "agreement": "The slab's 5 methods with dispersion agree on the sign, and span 0.10 eV, or 18% of r²SCAN+rVV10's value."}], "states": [{"state": "the path's start", "is": "a minimum", "energy_eV": -0.59, "lengths_Å": {"H159–O133": 1.9, "Si85–O153": 3.96, "O153–H159": 0.97, "Si85–O133": 1.64}, "bonded_neighbours_Å": {"Si85": "O133 1.64, N94 1.72, N99 1.72, N79 1.74", "O133": "H136 0.98, Si85 1.64", "O153": "H159 0.97, C152 1.44", "H159": "O153 0.97"}, "bader_charges_e": {"Si85": 3.25, "O133": -1.47, "O153": -1.18, "H159": 0.61, "sum over the atoms from the gas": 0.01}, "gap_eV": {"r²SCAN+rVV10": 4.69, "HSE06-D3(BJ)": 5.07}, "dipole_e_Å": -0.9}, {"state": "the saddle", "is": "a saddle", "energy_eV": 1.41, "lengths_Å": {"H159–O133": 1.24, "Si85–O153": 1.95, "O153–H159": 1.15, "Si85–O133": 1.91}, "angles_deg": {"O153–H159–O133": 134, "Si85–O133–H159": 78, "H159–O153–Si85": 78, "O133–Si85–O153": 70}, "imaginary_wavenumber_per_cm": 712, "bonded_neighbours_Å": {"Si85": "N99 1.72, N79 1.77, N94 1.78, O133 1.91, O153 1.95", "O133": "H136 0.99, H159 1.24, Si85 1.91", "O153": "H159 1.15, C152 1.45, Si85 1.95", "H159": "O153 1.15, O133 1.24"}, "bader_charges_e": {"Si85": 3.22, "O133": -1.38, "O153": -1.31, "H159": 0.63}, "gap_eV": {"r²SCAN+rVV10": 4.68, "HSE06-D3(BJ)": 5.07}, "dipole_e_Å": -0.74}, {"state": "the path's end", "is": "a minimum", "energy_eV": -0.63, "lengths_Å": {"H159–O133": 0.96, "Si85–O153": 1.67, "O153–H159": 3.11, "Si85–O133": 3.67}, "bonded_neighbours_Å": {"Si85": "O153 1.67, N99 1.69, N94 1.72, N79 1.73", "O133": "H159 0.96, H136 0.99", "O153": "C152 1.45, Si85 1.67", "H159": "O133 0.96"}, "bader_charges_e": {"Si85": 3.25, "O133": -1.21, "O153": -1.42, "H159": 0.59}, "gap_eV": {"r²SCAN+rVV10": 4.68, "HSE06-D3(BJ)": 5.07}, "dipole_e_Å": -0.44}, {"state": "the surface after the step", "is": "a minimum", "lengths_Å": {"Si85–O153": 1.64}, "bonded_neighbours_Å": {"Si85": "O153 1.64, N99 1.72, N94 1.72, N79 1.73", "O153": "C152 1.44, Si85 1.64"}, "bader_charges_e": {"Si85": 3.25, "O153": -1.43}, "gap_eV": {"r²SCAN+rVV10": 4.69, "HSE06-D3(BJ)": 5.07}, "band_edges_from_the_vacuum_eV": {"r²SCAN+rVV10": {"highest_filled": -6.19, "lowest_empty": -1.51}, "HSE06-D3(BJ)": {"highest_filled": -6.83, "lowest_empty": -1.75}}, "dipole_e_Å": -0.86}, {"state": "the leaving gas", "is": "a molecule of H₂O", "lengths_Å": {"H159–O133": 0.96}, "bonded_neighbours_Å": {"O133": "H159 0.96, H136 0.96", "H159": "O133 0.96"}, "bader_charges_e": {"O133": -1.14, "H159": 0.57}, "homo_lumo_gap_eV": {"r²SCAN+rVV10": 7.22, "HSE06-D3(BJ)": 7.97}}], "vibrations_at_its_top": {"method": "r²SCAN+rVV10, harmonic, with imaginary wavenumbers written as negative", "moving_atoms": "C2H10NO2Si", "zero_point_energy_less_the_reactants_eV": -0.05, "wavenumbers_per_cm": [3451, 3449, 3306, 3224, 3127, 3105, 3095, 3042, 3020, 1890, 1521, 1508, 1492, 1484, 1416, 1398, 1325, 1192, 1175, 1152, 1111, 1044, 1038, 1007, 902, 844, 840, 808, 802, 709, 680, 663, 638, 580, 527, 504, 437, 423, 371, 347, 265, 236, 205, 160, 108, 78, 53, -717]}, "positions_Å": {"the saddle": "N79 1.91 1.36 11.63; Si85 1.43 2.14 13.15; N94 2.18 3.75 13.18; N99 -0.18 2.70 12.88; O133 0.64 0.68 14.09; H136 0.99 -0.15 13.66; C151 1.57 2.78 16.57; C152 2.84 2.40 15.85; O153 2.56 1.61 14.65; H154 0.95 3.44 15.95; H155 1.82 3.33 17.48; H156 0.99 1.90 16.85; H157 3.40 3.28 15.55; H158 3.48 1.76 16.46; H159 1.65 0.91 14.78", "the surface after the step": "N79 1.96 1.39 11.56; Si85 1.54 2.22 13.02; N94 2.19 3.81 13.15; N99 -0.16 2.42 12.97; C151 0.98 2.24 16.28; C152 2.29 1.86 15.62; O153 2.11 1.35 14.29; H154 0.53 3.10 15.78; H155 1.16 2.52 17.31; H156 0.28 1.40 16.27; H157 2.96 2.72 15.59; H158 2.78 1.05 16.17"}}, {"sort": "scission of its O–H bond", "equation": "EtOH → OEt* + H*, by O–H scission, opening one of the face's Si–N bonds", "reacting_bonds": {"where_the_path's_search_began": "with the molecule's H brought to an N atom bonded to three Si, and its O to a Si atom bonded to three N and one O, across the bond between those", "bonds_to_form": ["H159–N95", "O153–Si86"], "bonds_to_break": ["O153–H159", "N95–Si86"]}, "outcome": "One saddle was found on the path.", "values": [{"quantity": "barrier, from the bound molecule to the highest saddle", "eV": {"r²SCAN+rVV10": 2.33, "HSE06-D3(BJ)": 2.37, "optB88-vdW": 2.3, "rev-vdW-DF2": 2.25, "ωB97M-V": 2.41}, "agreement": "The slab's 5 methods with dispersion span 0.16 eV, or 7% of r²SCAN+rVV10's value."}, {"quantity": "energy of the highest saddle, from the reactants apart", "eV": {"r²SCAN+rVV10": 1.54, "HSE06-D3(BJ)": 1.62, "optB88-vdW": 1.47, "rev-vdW-DF2": 1.52, "ωB97M-V": 1.65}, "agreement": "The slab's 5 methods with dispersion agree on the sign, and span 0.18 eV, or 12% of r²SCAN+rVV10's value."}, {"quantity": "reaction energy with all the products on the surface, from the reactants apart", "eV": {"r²SCAN+rVV10": 0.31, "HSE06-D3(BJ)": 0.4, "optB88-vdW": 0.34, "rev-vdW-DF2": 0.47, "ωB97M-V": 0.33}, "agreement": "The slab's 5 methods with dispersion agree on the sign, and span 0.16 eV, or 52% of r²SCAN+rVV10's value."}], "states": [{"state": "the saddle", "is": "a saddle", "energy_eV": 1.54, "lengths_Å": {"H159–N95": 1.42, "O153–Si86": 1.85, "O153–H159": 1.11, "N95–Si86": 2.02}, "angles_deg": {"O153–H159–N95": 127, "Si86–N95–H159": 72, "H159–O153–Si86": 85, "N95–Si86–O153": 71}, "imaginary_wavenumber_per_cm": 837, "bonded_neighbours_Å": {"Si86": "O134 1.69, O153 1.85, N97 1.70, N80 1.78, N95 2.02", "N95": "Si89 1.73, Si92 1.73, Si86 2.02", "O153": "H159 1.11, C152 1.45, Si86 1.85", "H159": "O153 1.11"}, "bader_charges_e": {"Si86": 3.24, "N95": -2.26, "O153": -1.32, "H159": 0.59, "sum over the atoms from the gas": -0.11}, "gap_eV": {"r²SCAN+rVV10": 4.69, "HSE06-D3(BJ)": 5.07}, "dipole_e_Å": -0.67}, {"state": "the path's end", "is": "a minimum", "energy_eV": 0.31, "lengths_Å": {"H159–N95": 1.01, "O153–Si86": 1.66, "O153–H159": 1.88, "N95–Si86": 2.97}, "bonded_neighbours_Å": {"Si86": "O134 1.65, O153 1.66, N97 1.70, N80 1.74", "N95": "H159 1.01, Si92 1.69, Si89 1.70", "O153": "C152 1.44, Si86 1.66", "H159": "N95 1.01"}, "bader_charges_e": {"Si86": 3.27, "N95": -2.03, "O153": -1.42, "H159": 0.43, "sum over the atoms from the gas": -0.39}, "gap_eV": {"r²SCAN+rVV10": 4.7, "HSE06-D3(BJ)": 5.08}, "dipole_e_Å": -0.78}]}], "rates": {"about": "Rates are by transition-state theory, from each named method's energies on r²SCAN+rVV10's structures, with a value for each temperature. The spread is the range of the methods' logarithms. rev-vdW-DF2 and optB88-vdW are close kin, so their agreement shows little. Gases are ideal, with their translation, rigid rotation, symmetry number and spin. Calculated vibrations are r²SCAN+rVV10's harmonic ones, of the whole molecule and of the surface's light atoms that it engages. A small imaginary one counts as real, and any under 50 cm⁻¹ is raised to that. Estimated vibrations come from a rule of ours, which turns a gas's rigid motions into soft vibrations and is fitted to calculated ones, so their prefactors are only typical ones. On 919 calculated states, most of them outside that fit, it misses the free energy's thermal part by 12% on average (about 13-fold in a rate at 280 °C), and by far more with bulky ligands, so it's shifted to match a like calculated state where there is one. Every site is taken to cover 0.2 nm², to match the calculated one, to ignore its neighbours and to trap each molecule that strikes it while it's empty. Desorption follows from that by detailed balance. “At once” marks a constant over kT/h, about 10¹³ s⁻¹, where this theory fails and no spread is given. A reaction's rate is how fast an unreacted site is converted for good, if that were its only reaction. A product can fall back until its by-product leaves, or until a further step uses it up, which is assumed to take a second. Only the time that a site spends unreacted is counted, so a rate can exceed that step's. The rate includes the wait for a molecule, so it can't exceed the collisions, and methods that all reach that limit may still differ on the barrier. Tunnelling, other conformers and a weakly bound molecule's free gliding are left out, so the spread isn't the whole error. These are single steps on an ideal face, and not rates of growth.", "celsius": [150, 250, 350, 450], "gas_pressure_Pa": 10, "log10_collisions_with_a_site_per_second": [4.6, 4.5, 4.5, 4.5], "the_whole_molecule": {"vibrations": "calculated", "entropy_of_adsorption_J_per_mol_K_at_250_C_and_1_bar": -161, "desorption": {"log10_prefactor_per_second_at_250_C": 16.7, "arrhenius_activation_energy_eV_at_250_C": {"r²SCAN+rVV10": 0.68, "rev-vdW-DF2": 0.62, "optB88-vdW": 0.72, "HSE06-D3(BJ)": 0.64, "ωB97M-V": 0.65}, "log10_rate_constant_per_second": {"r²SCAN+rVV10": [8.6, 10.1, 11.2, 11.9], "rev-vdW-DF2": [9.3, 10.7, 11.7, 12.3], "optB88-vdW": [8.1, 9.7, 10.9, 11.6], "HSE06-D3(BJ)": [9.1, 10.6, 11.5, 12.2], "ωB97M-V": [8.9, 10.4, 11.4, 12.1], "spread": [1.2, 1.0, 0.8, 0.7]}}, "log10_share_of_sites_taken_if_it_did_not_react": {"r²SCAN+rVV10": [-4.0, -5.6, -6.7, -7.5], "rev-vdW-DF2": [-4.7, -6.2, -7.2, -7.9], "optB88-vdW": [-3.5, -5.2, -6.4, -7.2], "HSE06-D3(BJ)": [-4.5, -6.0, -7.1, -7.8], "ωB97M-V": [-4.4, -5.9, -6.9, -7.7], "spread": [1.2, 1.0, 0.8, 0.7]}}, "reactions": [{"equation": "OH* + EtOH → OEt* + H₂O", "vibrations": "calculated", "over_its_transition_state_from_the_bound_molecule": {"log10_prefactor_per_second_at_250_C": 12.0, "arrhenius_activation_energy_eV_at_250_C": {"r²SCAN+rVV10": 2.1, "rev-vdW-DF2": 2.0, "optB88-vdW": 2.07, "HSE06-D3(BJ)": 2.14, "ωB97M-V": 2.19}, "log10_rate_constant_per_second": {"r²SCAN+rVV10": [-13.0, -8.2, -5.0, -2.6], "rev-vdW-DF2": [-11.8, -7.3, -4.2, -1.9], "optB88-vdW": [-12.6, -7.9, -4.7, -2.4], "HSE06-D3(BJ)": [-13.5, -8.6, -5.3, -2.9], "ωB97M-V": [-14.1, -9.1, -5.7, -3.3], "spread": [2.3, 1.8, 1.5, 1.4]}}, "log10_reverse_rate_constant_per_second": {"r²SCAN+rVV10": [-10.4, -6.0, -3.0, -0.9], "rev-vdW-DF2": [-8.9, -4.8, -2.0, 0.0], "optB88-vdW": [-10.0, -5.7, -2.8, -0.6], "HSE06-D3(BJ)": [-10.8, -6.3, -3.3, -1.1], "ωB97M-V": [-12.3, -7.5, -4.3, -2.0], "spread": [3.4, 2.7, 2.3, 2.0]}, "desorption_of_its_by_product": {"log10_prefactor_per_second_at_250_C": 16.6, "arrhenius_activation_energy_eV_at_250_C": {"r²SCAN+rVV10": 0.44, "optB88-vdW": 0.4, "ωB97M-V": 0.41}, "log10_rate_constant_per_second": {"r²SCAN+rVV10": [11.4, 12.4, 13.0, "at once"], "rev-vdW-DF2": [12.5, "at once", "at once", "at once"], "optB88-vdW": [11.8, 12.7, "at once", "at once"], "HSE06-D3(BJ)": [12.4, "at once", "at once", "at once"], "ωB97M-V": [11.7, 12.7, "at once", "at once"], "spread": [1.1, null, null, null]}}, "log10_chance_that_a_colliding_molecule_reacts_before_it_leaves": {"r²SCAN+rVV10": [-21.6, -18.4, -16.2, -14.5], "rev-vdW-DF2": [-21.1, -18.0, -15.8, -14.3], "optB88-vdW": [-20.7, -17.7, -15.6, -14.0], "HSE06-D3(BJ)": [-22.6, -19.2, -16.9, -15.1], "ωB97M-V": [-23.0, -19.5, -17.1, -15.4], "spread": [2.3, 1.8, 1.5, 1.4]}, "log10_rate_per_site_per_second_if_it_were_the_only_reaction": {"r²SCAN+rVV10": [-17.0, -13.8, -11.7, -10.1], "rev-vdW-DF2": [-16.5, -13.5, -11.4, -9.8], "optB88-vdW": [-16.1, -13.1, -11.1, -9.6], "HSE06-D3(BJ)": [-18.0, -14.7, -12.4, -10.7], "ωB97M-V": [-18.5, -15.0, -12.7, -10.9], "spread": [2.4, 1.9, 1.6, 1.3]}}, {"equation": "EtOH → OEt* + H*, by O–H scission, opening one of the face's Si–N bonds", "note": "By r²SCAN+rVV10 at 250 °C its product mostly falls back, so its rate rests on the assumed further step, and would be higher if that is quicker.", "vibrations": "calculated and estimated", "over_its_transition_state_from_the_bound_molecule": {"log10_prefactor_per_second_at_250_C": 12.6, "log10_rate_constant_per_second": {"r²SCAN+rVV10": [-14.0, -8.9, -5.5, -3.0], "rev-vdW-DF2": [-13.0, -8.1, -4.8, -2.4], "optB88-vdW": [-13.7, -8.6, -5.2, -2.8], "HSE06-D3(BJ)": [-14.4, -9.3, -5.8, -3.2], "ωB97M-V": [-14.9, -9.7, -6.1, -3.5], "spread": [1.9, 1.6, 1.3, 1.1]}}, "log10_rate_per_site_per_second_if_it_were_the_only_reaction": {"r²SCAN+rVV10": [-18.0, -16.1, -15.6, -15.3], "rev-vdW-DF2": [-18.7, -17.6, -16.9, -16.4], "optB88-vdW": [-17.4, -16.4, -15.9, -15.5], "HSE06-D3(BJ)": [-19.0, -17.0, -16.4, -15.9], "ωB97M-V": [-19.3, -16.4, -15.8, -15.4], "spread": [1.9, 1.5, 1.3, 1.1]}}]}, "notes_on_the_results": {"doubts": ["The crystal's own narrow channels run straight through the slab, to its held back. Its lowest empty level lies at its back."]}, "run_times": ["placing of the adsorbate's starts, by geometry alone: 5 s on 4 vCPUs (AMD EPYC).", "relaxations with a learned potential, and not DFT, 2 runs (159 atoms): 1 to 37 s each on one shared H100.", "anneals by molecular dynamics, and relaxations with a learned potential, and not DFT, 3 runs (156 to 159 atoms): 28 to 60 s each on one shared H100.", "search for poses with the learned potential PET-MAD-S 1.6.0 and D3 (159 atoms): 2,237 s on 16 vCPUs (AMD EPYC).", "r²SCAN+rVV10 relaxation, with the learned potential PET-MAD choosing the steps, 13 runs (150 to 159 atoms): 41 to 143 s each on 16 vCPUs (AMD EPYC, Intel Xeon).", "r²SCAN+rVV10 single point, with a search for lower electronic states, 13 runs (150 to 159 atoms): 51 to 144 s each on 16 vCPUs (AMD EPYC, Intel Xeon).", "r²SCAN+rVV10 relaxation of a molecule in the DFT code, with the learned potential PET-MAD choosing the steps, 2 runs (3 to 9 atoms): 25 to 35 s each on 8 vCPUs (AMD EPYC, Intel Xeon).", "r²SCAN+rVV10 single point of a molecule in the DFT code, with a search for lower electronic states, 2 runs (3 to 9 atoms): 20 to 23 s each on 8 vCPUs (AMD EPYC).", "search for the step's paths with the learned potential PET-MAD and D3(BJ), 2 runs (159 atoms): 7,885 to 10,520 s each on 16 vCPUs (AMD EPYC, Intel Xeon).", "first guesses at the step's saddles with the learned potential PET-MAD and D3(BJ), 2 runs (159 atoms): 412 to 870 s each on 16 vCPUs (AMD EPYC, Intel Xeon).", "searches for saddles and their ends with a learned potential, and not DFT, 6 runs (159 atoms): 20 to 567 s each on one shared H100.", "turning groups about their bonds, with no energies, 2 runs: 4 to 5 s each on 4 vCPUs (AMD EPYC).", "checks of the proposed structures with the learned potential PET-MAD and D3(BJ), 2 runs (159 atoms): 464 to 470 s each on 8 vCPUs (AMD EPYC).", "r²SCAN+rVV10 search for saddles and their ends in the DFT code, with the learned potential PET-MAD choosing the steps, 2 runs (159 atoms): 1,020 to 1,390 s each on 16 vCPUs (AMD EPYC).", "rev-vdW-DF2 single point of a molecule in the DFT code, with a search for lower electronic states, 2 runs (3 to 9 atoms): 15 to 24 s each on 8 vCPUs (AMD EPYC, Intel Xeon).", "optB88-vdW single point of a molecule in the DFT code, with a search for lower electronic states, 2 runs (3 to 9 atoms): 16 to 19 s each on 8 vCPUs (AMD EPYC, Intel Xeon).", "HSE06-D3(BJ) single point of a molecule in the DFT code, with a search for lower electronic states, 2 runs (3 to 9 atoms): 18 to 25 s each on 8 vCPUs (AMD EPYC, Intel Xeon).", "ωB97M-V single point of a molecule in the DFT code, with a search for lower electronic states, 2 runs (3 to 9 atoms): 54 to 88 s each on 8 vCPUs (AMD EPYC, Intel Xeon).", "rev-vdW-DF2 single point, with a search for lower electronic states, 2 runs (150 to 159 atoms): 35 to 69 s each on 16 vCPUs (AMD EPYC).", "optB88-vdW single point, with a search for lower electronic states, 2 runs (150 to 159 atoms): 46 to 47 s each on 16 vCPUs (AMD EPYC).", "HSE06-D3(BJ) single point, with a search for lower electronic states, 2 runs (150 to 159 atoms): 14 to 21 s each on one H200.", "ωB97M-V single point, with a search for lower electronic states, 2 runs (150 to 159 atoms): 33 to 34 s each on one H200.", "rev-vdW-DF2 single points on 4 structures in the DFT code, with a search for lower electronic states (159 atoms): 178 s on 16 vCPUs (AMD EPYC).", "optB88-vdW single points on 4 structures in the DFT code, with a search for lower electronic states (159 atoms): 312 s on 16 vCPUs (Intel Xeon).", "HSE06-D3(BJ) single points on 4 structures in the DFT code, with a search for lower electronic states (159 atoms): 52 s on one H200.", "ωB97M-V single points on 4 structures in the DFT code, with a search for lower electronic states (159 atoms): 120 s on one H200.", "rev-vdW-DF2 single points on 3 structures in the DFT code, with a search for lower electronic states (159 atoms): 164 s on 16 vCPUs (AMD EPYC).", "optB88-vdW single points on 3 structures in the DFT code, with a search for lower electronic states (159 atoms): 204 s on 16 vCPUs (AMD EPYC).", "HSE06-D3(BJ) single points on 3 structures in the DFT code, with a search for lower electronic states (159 atoms): 40 s on one H200.", "ωB97M-V single points on 3 structures in the DFT code, with a search for lower electronic states (159 atoms): 100 s on one H200.", "r²SCAN+rVV10 force constants by finite differences in the DFT code, 11 runs (150 to 159 atoms): 179 to 1,081 s each on 16 vCPUs (AMD EPYC).", "r²SCAN+rVV10 force constants by finite differences in the DFT code, 2 runs (3 to 9 atoms): 108 to 192 s each on 8 vCPUs (AMD EPYC, Intel Xeon)."]}